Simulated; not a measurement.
{"formula": "Li2BaP2O7", "space_group": "C2/c", "property": "spin–orbit splittings at the band edges", "method": {"name": "r²SCAN with spin–orbit coupling", "program": "dft", "known_error": "In our tests on 11 semiconductors with no atom heavier than tellurium, r²SCAN's split-off energies were typically 5% under the measured ones (in Carrier and Wei, arXiv:cond-mat/0403409), while its gaps are usually too narrow, and its spin splittings have had only one test against measurement (Sakano et al., arXiv:1205.3005)."}, "notes": ["The bands, and so the gap, were made self-consistent with spin–orbit coupling, with no atom moved.", "The crystal has an inversion, which with time reversal keeps every level twofold, so no band's spins are split.", "Coordinates of k are in the reciprocal axes of the conventional cell.", "The remaining notes are on the crystal's structure and ground state.", "The gap in r²SCAN is typically 20 to 30% too narrow, by our tests."], "structure": {"cell": {"a": 7.095, "b": 12.13, "c": 13.855, "beta": 90.73}, "sites": [["Li", "4e", 0, 0.232, 0.25], ["Li", "4e", 0, 0.7665, 0.25], ["Li", "8f", 0.036, 0.2332, 0.5095], ["Ba", "8f", 0.1833, 0.0268, 0.1206], ["P", "8f", 0.1788, 0.3948, 0.62], ["P", "8f", 0.2184, 0.3686, 0.1348], ["O", "8f", 0.0041, 0.3248, 0.6348], ["O", "8f", 0.0857, 0.274, 0.1118], ["O", "8f", 0.0895, 0.4806, 0.1219], ["O", "8f", 0.1224, 0.1138, 0.9362], ["O", "8f", 0.1732, 0.1107, 0.3002], ["O", "8f", 0.2173, 0.1352, 0.7603], ["O", "8f", 0.2387, 0.1258, 0.4789]], "relaxed_in": "r²SCAN", "starting_structure": "a measured one from the Crystallography Open Database"}, "values": {"r²SCAN_gap_without_the_coupling_eV": 6.32, "r²SCAN_gap_with_the_coupling_eV": 6.32, "valence_top_at": "zone-boundary point k = (0.5, 0.5, −0.5)", "conduction_bottom_at": "Γ", "valence_spin_splitting_meV": 0, "valence_spin_splitting_coefficient_α_eV_Å": 0, "conduction_spin_splitting_meV": 0, "conduction_spin_splitting_coefficient_α_eV_Å": 0}, "ground_state": {"method": "r²SCAN", "program": "dft", "energy_above_hull_meV_per_atom": 0, "magnetic_order": "none"}, "notes_on_the_results": {"notes": ["Without the coupling, neither edge is a threefold level that lies clear of the other bands, so no split-off energy is given."]}, "run_times": {"this_property": ["r²SCAN+SOC single point with band energies (48 atoms, 16 k-points, with a search for the band edges over many further k-points): 45 s on 16 vCPUs (AMD EPYC)."]}}